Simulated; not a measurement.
{"formula": "AgTeO3", "space_group": "P2_1/m", "property": "relaxed structure and formation energy", "method": {"name": "r²SCAN", "program": "our DFT code", "known_error": "On oxides and halides in our tests, it missed measured formation enthalpies by 0.07 eV per atom and volumes by 1% on average. Its competing phases and elements may have used any of our builds. Put on one zero, their energies agreed within 0.13 meV per atom in nine of ten, but about one magnetic run in fifty ended in another state."}, "notes": ["A learned potential took the relaxation's first steps, and DFT finished it. No distortion of lower symmetry was looked for, except any that an order of spins or orbitals brings, so the crystal may be unstable against one.", "The values with spin–orbit coupling rest on a further run, with no atom moved. All the others leave it out. In our tests on six compounds, our DFT code and VASP differed by 0.01 eV per atom on average in the coupling's effect on the formation energy.", "The hull is built from a list of measured and predicted phases of these elements, in the same method. Most of those were relaxed by a learned potential and then loosely by DFT, which in a few left the potential's cell as it was.", "In our tests the cohesive energies of 22 transition metals missed by 0.4 eV per atom on average, and a compound carries its elements' errors in proportion.", "A label such as Ag1 counts that element's sites, in the structure's order.", "The formation energy is relative to fcc Ag, trigonal Te and O₂ molecules.", "r²SCAN puts Cu's and Ag's filled d levels too high, so such a compound's gap is typically 0.8 to 1.5 eV too narrow, and can close."], "structure": {"cell": {"a": 5.484, "b": 7.414, "c": 6.94, "beta": 101.42}, "sites": [["Ag", "2a", 0, 0, 0], ["Ag", "2e", 0.4301, 0.25, 0.1775], ["Te", "2c", 0, 0, 0.5], ["Te", "2e", 0.5171, 0.25, 0.6816], ["O", "2e", 0.6614, 0.25, 0.9448], ["O", "2e", 0.9021, 0.25, 0.4367], ["O", "4f", 0.2271, 0.0108, 0.3253], ["O", "4f", 0.2626, 0.0639, 0.7224]], "relaxed_in": "r²SCAN", "before_relaxation": {"source": "a calculated one from the Materials Project", "space_group": "P2_1/m", "cell": {"a": 5.462, "b": 7.4, "c": 6.918, "beta": 101.3}, "sites": [["Ag", "2a", 0, 0, 0], ["Ag", "2e", 0.4311, 0.25, 0.1793], ["Te", "2c", 0, 0, 0.5], ["Te", "2e", 0.5186, 0.25, 0.6825], ["O", "2e", 0.6619, 0.25, 0.9474], ["O", "2e", 0.8986, 0.25, 0.4378], ["O", "4f", 0.2295, 0.0125, 0.325], ["O", "4f", 0.2612, 0.0642, 0.7238]]}}, "values": {"formation_energy_eV_per_atom": -0.8, "energy_above_hull_meV_per_atom": 0, "cohesive_energy_eV_per_atom": 3.53, "band_gap_eV": 1.72, "gap_is_direct": false, "least_direct_gap_eV": 1.81, "density_g_per_cm3": 6.81, "volume_Å3_per_atom": 13.83, "magnetic_order": "none", "formation_energy_with_spin_orbit_eV_per_atom": -0.785, "band_gap_with_spin_orbit_eV": 1.7, "least_direct_gap_with_spin_orbit_eV": 1.78, "dimensions_of_bonding": 3, "is_polar": false, "nearest_neighbours_Å": {"Te–O": 1.84, "Ag–O": 2.24}, "neighbours": {"Ag1": "6 O (2 at 2.35, 2 at 2.60 and 2 at 2.67 Å) and 2 Ag at 3.06 Å", "Ag2": "6 O (3 at 2.24 to 2.43 and 3 at 2.84 to 2.88 Å) and 2 Ag at 3.06 Å [2 more O at 3.40 Å]", "Te1": "6 O (2 at 1.90, 2 at 1.95 and 2 at 1.96 Å) [TeO₆ octahedron, angles 86 to 94°]", "Te2": "5 O (1 at 1.84, 2 at 2.02 and 2 at 2.39 Å)", "O1": "1 Te at 1.84 Å and 3 Ag (1 at 2.24 and 2 at 2.60 Å)", "O2": "2 Te at 1.96 Å (143° apart) and 1 Ag at 2.84 Å", "O3": "2 Te at 1.90 and 2.39 Å and 2 Ag at 2.35 and 2.43 Å", "O4": "2 Te at 1.95 and 2.02 Å (119° apart) and 2 Ag at 2.67 and 2.88 Å"}, "lowest_mixture_of_other_formulas": [{"formula": "Ag2TeO4", "space_group": "C2/c", "share_of_atoms": 0.7, "formation_energy_eV_per_atom": -0.679, "structure_is_from": "the Materials Project"}, {"formula": "TeO2", "space_group": "P4_32_12", "share_of_atoms": 0.3, "formation_energy_eV_per_atom": -1.056, "structure_is_from": "the Materials Project"}], "energy_above_that_mixture_meV_per_atom": -7}, "notes_on_the_results": {"notes": ["Through its 6 O, Ag1 shares edges with 2 Ag and 4 Te, and corners with 4 Ag (Ag–O–Ag 80 to 91°) and 2 Te. Through its 6 O, Ag2 shares edges with 2 Ag and 4 Te, and corners with 2 Ag (Ag–O–Ag 80°) and 3 Te. Through its 6 O, Te1 shares edges with 4 Ag, and corners with 2 Ag and 6 Te (Te–O–Te 116 to 143°). Through its 5 O, Te2 shares edges with 4 Ag, and corners with 3 Ag and 4 Te (Te–O–Te 116 to 119°).", "Another structure of this formula, one from the Materials Project in space group P2_1/c, lies 3 meV per atom below the crystal, which counts as a tie, and its volume is about 9% larger.", "The relaxed crystal is itself among the listed phases, one from the Materials Project, and the Materials Project or the COD lists a sample in its space group.", "No moments survive from a start with parallel spins.", "The band gap is indirect, from the zone-boundary point k = (0.5, 0, 0) to Γ. The least direct gap lies at Γ. Here k is in the reciprocal axes of the conventional cell."]}, "run_times": {"relaxation_and_ground_state": ["Our DFT code, r²SCAN single point, 2 runs (20 atoms): 10 s (24 k-points) and 20 s (36 k-points, spin-polarised) on 4 vCPUs (AMD EPYC).", "Our DFT code, r²SCAN single point (20 atoms, 144 k-points): 10 s on 16 vCPUs (AMD EPYC).", "Our DFT code, r²SCAN relaxation (20 atoms, 36 k-points, 10 steps): 10 s on 16 vCPUs (AMD EPYC).", "Our DFT code, r²SCAN single point with band energies (20 atoms, 36 k-points, bands at 88 k-points): 12 s on 16 vCPUs (AMD EPYC).", "Our DFT code, r²SCAN single point with band energies (20 atoms, 36 k-points, bands at 10 k-points): 14 s on 4 vCPUs (AMD EPYC).", "Our DFT code, r²SCAN+SOC single point with band energies (20 atoms, 24 k-points, bands at 13 k-points): 16 s on 16 vCPUs (AMD EPYC).", "Together these used 16 vCPU-minutes."]}}